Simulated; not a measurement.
{"formula": "IrZn15", "space_group": "P-6m2", "property": "optical response and colour of a metal", "method": {"name": "r²SCAN", "program": "dft", "known_error": "In our tests on 21 metals, its reflectance near 633 nm missed the measured one by 4 percentage points in the median, but by 19 to 28 in copper, TiN and AuAl₂, and in an earlier test by 38 in VN."}, "notes": ["The spectrum is that of independent particles, without local fields or spin–orbit coupling. The free electrons' damping isn't calculated, but taken as 0.1 eV. The transitions between bands are smeared by 0.1 eV, and their lifetimes, which would smooth peaks and dips, are left out.", "A reflectance is a flat surface's at normal incidence, and the colour is that of its mirror reflection in daylight. They and ε are means over polarisations. The film is free-standing and has that mean ε, and the sunlight is AM1.5G. The sphere is far smaller than the wavelength, and a value for a range is a mean over photon energy. The dip is the lowest clear local minimum from 390 to 750 nm, and its place is only rough.", "The lowest plasmon is taken as the first energy at which ε₁ rises through zero with an ε₂ under 2, or under 5 if that zero is sharp. The strongest peak of energy loss can lie far higher. Over 8 eV ε₁ often grazes zero, so the plasmon can be many eV wide, and another zero could have counted. Its energy hasn't been tested against measurement."], "structure": {"cell": {"a": 5.46, "c": 8.62}, "sites": [["Ir", "1a", 0, 0, 0], ["Zn", "1b", 0, 0, 0.5], ["Zn", "2h", "1/3", "2/3", 0.2584], ["Zn", "3j", 0.4966, 0.5034, 0], ["Zn", "3k", 0.5014, 0.4986, 0.5], ["Zn", "6n", 0.8339, 0.1661, 0.2476]], "relaxed_in": "r²SCAN", "starting_structure": "a calculated one from the Alexandria database"}, "values": {"unscreened_plasma_energy_of_free_electrons_eV": 5.86, "polarisation_of_plasmon_and_onset": "none, as they are those of the mean ε", "lowest_plasmon_eV": 14.11, "interband_onset_eV": null, "reflectance_percent": {"450 nm": 67, "550 nm": 63, "633 nm": 65, "650 nm": 65}, "permittivity_at_633_nm": {"ε1": -7.9, "ε2": 31}, "dip_in_reflectance": {"wavelength_nm": 550, "reflectance_percent": 63}, "interband_ε2": {"0.5 eV": 141, "0.75 eV": 76, "1 eV": 44, "1.25 eV": 28, "1.5 eV": 27, "2 eV": 30, "3 eV": 21, "5 eV": 4.3}, "plasmonic_quality_−ε1/ε2_at_633_nm": 0.26, "colour_CIELAB": {"L*": 84, "a*": 2, "b*": -3, "C*": 3}, "sunlight_absorbed_by_an_opaque_piece_percent": 29, "daylight_through_a_10_nm_film_percent": 14, "width_of_hyperbolic_range_eV": 0.0, "absorption_of_a_small_sphere_in_water_um2_per_um3": {"400 to 700 nm": 9.1, "700 to 1350 nm": 3.7}, "mean_interband_ε2_from_800_to_2500_nm": 55}, "ground_state": {"method": "r²SCAN", "program": "dft", "energy_above_hull_meV_per_atom": 28, "magnetic_order": "none"}, "notes_on_the_results": {"notes": ["With the transitions between bands, the lowest plasmon lies at 14.11 eV, where the mean ε₁ rises through zero and ε₂, with the free electrons' part, is 0.85.", "Up to 8 eV, the mean ε₂ of the transitions between bands has a local peak of 33 at 1.7 eV. It is already over 1 at 0.3 eV, the lowest energy that is looked at, so no onset is given. A clear window, in which it stays under 1 just above the plasmon, is looked for only where the plasmon lies under 5 eV.", "The absorption of a small sphere of it in water has no strong, clear peak between 0.5 and 5 eV, but rises to 62 μm² per μm³ by 5 eV. The sphere's plasmon needs ε₁ near −3.5 and a small ε₂."]}, "run_times": {"this_property": ["r²SCAN single point with independent-particle optics (16 atoms, 320 k-points, 175 bands, k·p interpolation between the k-points): 3.1 min on 4 vCPUs (AMD EPYC)."]}}